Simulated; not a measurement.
{"formula": "BiAuSeS", "space_group": "R3m", "property": "electronic permittivity and Born charges", "method": {"name": "HSE06 perturbation theory, with the ions held, on the structure from r²SCAN+rVV10", "program": "dft", "known_error": "In our tests of HSE06 on 19 crystals without moments, the electronic permittivity was typically 2% from the measured one, and at worst 35% too low."}, "notes": ["The indices and the reflectance, at normal incidence, hold well below the gap and above the vibrations, and the polarisability is by Clausius and Mossotti's relation. A single permittivity is a mean over directions, and the single index and the reflectance follow from the mean electronic permittivity. The principal indices are listed lowest first, and the birefringence is their spread.", "Tensors have x along a and y in the plane of a and b, and a Born tensor is that of the atom at its site's listed position, with a row for each direction of the field.", "The structure's stability wasn't tested in HSE06.", "The remaining notes are on the crystal's structure and ground state.", "Without spin–orbit coupling, the gap in r²SCAN+rVV10 of a compound of Pb, Bi or Po can be far wider than the real one, as it is in PbTe and Bi₂Te₃.", "With spin–orbit coupling a gap in r²SCAN+rVV10 is usually too narrow, so it needn't be nearer the real one than the gap without."], "caution": "Some of these results are doubtful; see the notes after them.", "structure": {"cell": {"a": 4.242, "c": 22.924}, "sites": [["Bi", "3a", 0, 0, 0], ["Au", "3a", 0, 0, 0.4933], ["Se", "3a", 0, 0, 0.5974], ["S", "3a", 0, 0, 0.3946]], "relaxed_in": "r²SCAN+rVV10", "starting_structure": "a calculated one from the Alexandria database"}, "values": {"electronic_permittivity": 8.84, "refractive_index": 2.97, "principal_refractive_indices": [2.965, 2.965, 2.989], "birefringence": 0.024, "reflectance_below_the_gap": 0.247, "electronic_polarisability_Å3_per_formula_unit": 20.6, "electronic_permittivity_tensor": [[8.79, 0, 0], [0, 8.79, 0], [0, 0, 8.93]], "born_charges_e": [{"site": "Bi", "mean": 5.0, "tensor": [[6.23, 0, 0], [0, 6.23, 0], [0, 0, 2.54]]}, {"site": "Au", "mean": -0.33, "tensor": [[-0.96, 0, 0], [0, -0.96, 0], [0, 0, 0.92]]}, {"site": "Se", "mean": -2.12, "tensor": [[-2.33, 0, 0], [0, -2.33, 0], [0, 0, -1.69]]}, {"site": "S", "mean": -2.55, "tensor": [[-2.93, 0, 0], [0, -2.93, 0], [0, 0, -1.78]]}]}, "ground_state": {"method": "r²SCAN+rVV10", "program": "dft", "energy_above_hull_meV_per_atom": 126, "magnetic_order": "none"}, "notes_on_the_results": {"notes": ["Those differ slightly, which adds to the error of any difference between the runs, and can by itself fail a check.", "The field's first k-mesh was too coarse, so HSE06's response is from a finer one.", "Where the gap without exact exchange is narrow or closed, as it is here, HSE06's electronic permittivity can be far off. In our test on PbS, as HSE06 relaxed it, it was 24% too low.", "Spin–orbit coupling more than halves the gap in r²SCAN+rVV10, so these values, which leave it out, may be far off."]}, "run_times": {"this_property": ["HSE06 single point (4 atoms, 49 k-points): 8 s on 16 vCPUs (Intel Xeon).", "HSE06 DFPT permittivity and Born charges with their ground state (4 atoms, 49 k-points): 2.6 min on 16 vCPUs (Intel Xeon).", "r²SCAN DFPT permittivity and Born charges with their ground state (4 atoms, 49 k-points): 44 s on 4 vCPUs (Intel Xeon).", "r²SCAN DFPT permittivity and Born charges with their ground state (4 atoms, 196 k-points, further k-points of its own for the field's response): 42 s on 4 vCPUs (AMD EPYC).", "HSE06 DFPT permittivity and Born charges with their ground state (4 atoms, 196 k-points, further k-points of its own for the field's response): 2.1 min on 32 vCPUs (Intel Xeon).", "Together these used 1.9 vCPU-hours."]}}